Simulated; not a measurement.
{"formula": "Zn", "space_group": "P6_3/mmc", "property": "sound speeds, the Debye temperature, and rough estimates of the thermal conductivity", "method": {"name": "Christoffel's equation for sound, starting from the crystal as relaxed in PBEsol", "program": "dft", "run_in": "PBEsol", "by_quantity": ["Debye temperature, longitudinal speed of sound, transverse speed of sound: PBEsol, from the elastic constants"], "in_general": "The elastic constants, from strained cells in the ground state's own method, give the speeds and the Debye temperature. Cahill's model gives the conductivity of a glass, and Slack's formula a rough one for the crystal, with no scattering calculated and the anharmonicity guessed from Poisson's ratio. In our test on 51 measured crystals, with r²SCAN's elastic constants, Slack's was typically off by a factor of 2.6, either way. The ground state's own program gives the stresses. Our own scripts fit the elastic constants to them, and apply the published formulas."}, "structure": {"cell": {"a": 2.615, "c": 4.769}, "sites": [["Zn", "2c", "1/3", "2/3", 0.25]], "relaxed_in": "PBEsol", "starting_structure": "a measured one from the Crystallography Open Database"}, "values": {"longitudinal_sound_speed_of_a_polycrystal_in_km/s": 4.36, "shear_sound_speed_of_a_polycrystal_in_km/s": 2.43, "Debye_mean_of_the_sound_speeds_in_km/s": 2.65, "highest_sound_speed_in_any_direction_in_km/s": 5.04, "lowest_sound_speed_in_any_direction_in_km/s": 1.88, "acoustic_impedance_of_a_polycrystal_in_MRayl": 33.5, "Debye_temperature_from_the_elastic_constants_in_K": 326, "least_lattice_thermal_conductivity_at_300_K_by_Cahill's_model_in_W/(m_K)": 0.81, "lattice_thermal_conductivity_at_300_K_by_Slack's_formula_in_W/(m_K)": null}, "notes_on_the_results": {"notes": ["Sound, from the elastic constants by the DFT code's PBEsol: in a polycrystal 4.36 km/s lengthwise and 2.43 in shear, from a bulk modulus of 85.6 GPa, a shear modulus of 45.5 GPa and a density of 7.69 g/cm³. Its acoustic impedance is 33.5 MRayl.", "The three waves' speeds in km/s are 5.04, 3.03 and 2.41 along a; 3.22, 2.41 and 2.41 along c. Over all directions they range from 1.88 to 5.04.", "Debye temperature: 326 K, from a mean speed of 2.65 km/s, which is over the single crystal's directions and weights the slowest waves most.", "Cahill's model gives 0.81 W/(m K) at 300 K for the conductivity that its lattice would have as a glass, which is roughly the least that it could have.", "In PBEsol it is a metal, whose electrons carry and scatter heat, so Slack's estimate is left out."]}, "run_times": {"this_calculation": ["PBEsol relaxation in a fixed cell for the elastic constants, 2 runs (2 atoms, 16,337 k-points, 1 step): 7 s each on 4 vCPUs (Intel Xeon).", "PBEsol relaxation in a fixed cell for the elastic constants, 2 runs (2 atoms, 16,337 k-points): 12 s (1 step) and 13 s (3 steps) on 16 vCPUs (AMD EPYC).", "Together these used 7.6 vCPU-minutes."]}}